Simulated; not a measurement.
{"formula": "NaMgPSO3·9H2O", "space_group": "P2_1", "property": "electric field gradients and quadrupole couplings", "method": {"name": "r²SCAN+rVV10", "program": "dft", "known_error": "In our tests on 74 crystals, 83 quadrupole couplings of various elements lay typically 10% from the measured ones, and within 25% four times in five, though small ones can be far off."}, "notes": ["The gradients are for atoms at rest. Vzz is the tensor's principal value of largest size. A coupling is the size of eQVzz/h, for the isotope's tabulated quadrupole moment Q (Stone, IAEA, INDC(NDS)-0833, 2021). A site's number counts its element's sites in the structure's order.", "Our tests had no ²H. Where water or a CH₃, NH₃ or NH₄ group turns, a measured coupling is an average, and can be far smaller.", "The remaining notes are on the crystal's structure and ground state.", "The gap in r²SCAN+rVV10 is typically 20 to 30% too narrow, by our tests."], "caution": "Some of these results are doubtful; see the notes after them.", "structure": {"cell": {"a": 6.226, "b": 12.155, "c": 8.657, "beta": 110.64}, "sites": [["Na", "2a", 0.0459, -0.0001, 0.1115], ["Mg", "2a", 0.3638, 0.5607, 0.7356], ["H", "2a", 0.0112, 0.779, 0.1752], ["H", "2a", 0.0078, 0.0339, 0.7625], ["H", "2a", 0.043, 0.9868, 0.4749], ["H", "2a", 0.0653, 0.708, 0.7942], ["H", "2a", 0.0761, 0.3831, 0.6337], ["H", "2a", 0.1262, 0.6888, 0.4689], ["H", "2a", 0.1385, 0.3655, 0.2461], ["H", "2a", 0.2208, 0.7846, 0.1184], ["H", "2a", 0.2464, 0.5347, 0.2412], ["H", "2a", 0.2609, 0.2882, 0.4028], ["H", "2a", 0.283, 0.6832, 0.952], ["H", "2a", 0.2807, 0.2062, 0.1791], ["H", "2a", 0.3625, 0.1827, 0.0306], ["H", "2a", 0.3846, 0.6928, 0.4875], ["H", "2a", 0.4106, 0.9958, 0.4554], ["H", "2a", 0.4503, 0.3741, 0.9297], ["H", "2a", 0.458, 0.8895, 0.3692], ["H", "2a", 0.4976, 0.9771, 0.9496], ["P", "2a", 0.346, 0.2075, 0.7115], ["O", "2a", 0.0742, 0.4649, 0.6298], ["O", "2a", 0.0651, 0.8114, 0.0918], ["O", "2a", 0.0935, 0.5049, 0.1833], ["O", "2a", 0.0983, 0.248, 0.6672], ["O", "2a", 0.1644, 0.2889, 0.2848], ["O", "2a", 0.1785, 0.6503, 0.8494], ["O", "2a", 0.2777, 0.6571, 0.5338], ["O", "2a", 0.3403, 0.1472, 0.126], ["O", "2a", 0.4237, 0.454, 0.9358], ["O", "2a", 0.4215, 0.9693, 0.3513], ["O", "2a", 0.4549, 0.2604, 0.5952], ["O", "2a", 0.4869, 0.2391, 0.8918], ["S", "2a", 0.3486, 0.0387, 0.6908]], "relaxed_in": "r²SCAN+rVV10", "starting_structure": "a calculated one from the Materials Cloud three-dimensional crystals database, as copied in the data set Massive Atomic Diversity"}, "values": {"sites": {"Na": {"Vzz_1e21_V_per_m2": -1.07, "asymmetry": 0.81, "Vzz_axis": "at 12° to its shortest bond (to O)", "isotope": "23Na", "quadrupole_coupling_size_MHz": 2.68, "highest_NQR_line_MHz": 1.48}, "Mg": {"Vzz_1e21_V_per_m2": -0.25, "asymmetry": 0.81, "isotope": "25Mg", "quadrupole_coupling_size_MHz": 1.21, "highest_NQR_line_MHz": 0.331}, "H1": {"Vzz_1e21_V_per_m2": 3.45, "asymmetry": 0.13, "isotope": "2H", "quadrupole_coupling_size_MHz": 0.239, "highest_NQR_line_MHz": 0.187}, "H2": {"Vzz_1e21_V_per_m2": 3.82, "asymmetry": 0.1, "isotope": "2H", "quadrupole_coupling_size_MHz": 0.264, "highest_NQR_line_MHz": 0.205}, "H3": {"Vzz_1e21_V_per_m2": 3.56, "asymmetry": 0.12, "isotope": "2H", "quadrupole_coupling_size_MHz": 0.246, "highest_NQR_line_MHz": 0.192}, "H4": {"Vzz_1e21_V_per_m2": 2.99, "asymmetry": 0.14, "isotope": "2H", "quadrupole_coupling_size_MHz": 0.206, "highest_NQR_line_MHz": 0.162}, "H5": {"Vzz_1e21_V_per_m2": 2.85, "asymmetry": 0.15, "isotope": "2H", "quadrupole_coupling_size_MHz": 0.197, "highest_NQR_line_MHz": 0.155}, "H6": {"Vzz_1e21_V_per_m2": 3.0, "asymmetry": 0.16, "isotope": "2H", "quadrupole_coupling_size_MHz": 0.207, "highest_NQR_line_MHz": 0.163}, "H7": {"Vzz_1e21_V_per_m2": 3.3, "asymmetry": 0.1, "isotope": "2H", "quadrupole_coupling_size_MHz": 0.228, "highest_NQR_line_MHz": 0.177}, "H8": {"Vzz_1e21_V_per_m2": 3.91, "asymmetry": 0.1, "isotope": "2H", "quadrupole_coupling_size_MHz": 0.27, "highest_NQR_line_MHz": 0.209}, "H9": {"Vzz_1e21_V_per_m2": 3.77, "asymmetry": 0.1, "isotope": "2H", "quadrupole_coupling_size_MHz": 0.261, "highest_NQR_line_MHz": 0.202}, "H10": {"Vzz_1e21_V_per_m2": 3.16, "asymmetry": 0.12, "isotope": "2H", "quadrupole_coupling_size_MHz": 0.218, "highest_NQR_line_MHz": 0.17}, "H11": {"Vzz_1e21_V_per_m2": 3.27, "asymmetry": 0.13, "isotope": "2H", "quadrupole_coupling_size_MHz": 0.226, "highest_NQR_line_MHz": 0.177}, "H12": {"Vzz_1e21_V_per_m2": 2.95, "asymmetry": 0.14, "isotope": "2H", "quadrupole_coupling_size_MHz": 0.204, "highest_NQR_line_MHz": 0.16}, "H13": {"Vzz_1e21_V_per_m2": 3.3, "asymmetry": 0.12, "isotope": "2H", "quadrupole_coupling_size_MHz": 0.228, "highest_NQR_line_MHz": 0.178}, "H14": {"Vzz_1e21_V_per_m2": 3.0, "asymmetry": 0.15, "isotope": "2H", "quadrupole_coupling_size_MHz": 0.207, "highest_NQR_line_MHz": 0.163}, "H15": {"Vzz_1e21_V_per_m2": 3.53, "asymmetry": 0.12, "isotope": "2H", "quadrupole_coupling_size_MHz": 0.244, "highest_NQR_line_MHz": 0.19}, "H16": {"Vzz_1e21_V_per_m2": 3.04, "asymmetry": 0.16, "isotope": "2H", "quadrupole_coupling_size_MHz": 0.21, "highest_NQR_line_MHz": 0.166}, "H17": {"Vzz_1e21_V_per_m2": 2.81, "asymmetry": 0.16, "isotope": "2H", "quadrupole_coupling_size_MHz": 0.194, "highest_NQR_line_MHz": 0.153}, "H18": {"Vzz_1e21_V_per_m2": 3.51, "asymmetry": 0.13, "isotope": "2H", "quadrupole_coupling_size_MHz": 0.242, "highest_NQR_line_MHz": 0.19}, "P": {"Vzz_1e21_V_per_m2": 1.47, "asymmetry": 0.39}, "O1": {"Vzz_1e21_V_per_m2": -13.3, "asymmetry": 0.77, "isotope": "17O", "quadrupole_coupling_size_MHz": 8.21, "highest_NQR_line_MHz": 2.25}, "O2": {"Vzz_1e21_V_per_m2": -14.1, "asymmetry": 0.82, "isotope": "17O", "quadrupole_coupling_size_MHz": 8.7, "highest_NQR_line_MHz": 2.37}, "O3": {"Vzz_1e21_V_per_m2": -13.6, "asymmetry": 0.88, "isotope": "17O", "quadrupole_coupling_size_MHz": 8.4, "highest_NQR_line_MHz": 2.27}, "O4": {"Vzz_1e21_V_per_m2": 8.11, "asymmetry": 0.2, "isotope": "17O", "quadrupole_coupling_size_MHz": 5.02, "highest_NQR_line_MHz": 1.49}, "O5": {"Vzz_1e21_V_per_m2": -12.0, "asymmetry": 0.86, "isotope": "17O", "quadrupole_coupling_size_MHz": 7.41, "highest_NQR_line_MHz": 2.01}, "O6": {"Vzz_1e21_V_per_m2": -12.5, "asymmetry": 0.81, "isotope": "17O", "quadrupole_coupling_size_MHz": 7.74, "highest_NQR_line_MHz": 2.11}, "O7": {"Vzz_1e21_V_per_m2": -12.8, "asymmetry": 0.7, "isotope": "17O", "quadrupole_coupling_size_MHz": 7.94, "highest_NQR_line_MHz": 2.21}, "O8": {"Vzz_1e21_V_per_m2": -12.5, "asymmetry": 0.78, "isotope": "17O", "quadrupole_coupling_size_MHz": 7.73, "highest_NQR_line_MHz": 2.12}, "O9": {"Vzz_1e21_V_per_m2": -13.5, "asymmetry": 0.77, "isotope": "17O", "quadrupole_coupling_size_MHz": 8.36, "highest_NQR_line_MHz": 2.3}, "O10": {"Vzz_1e21_V_per_m2": -13.1, "asymmetry": 0.78, "isotope": "17O", "quadrupole_coupling_size_MHz": 8.08, "highest_NQR_line_MHz": 2.22}, "O11": {"Vzz_1e21_V_per_m2": 8.21, "asymmetry": 0.2, "isotope": "17O", "quadrupole_coupling_size_MHz": 5.08, "highest_NQR_line_MHz": 1.51}, "O12": {"Vzz_1e21_V_per_m2": 8.07, "asymmetry": 0.07, "isotope": "17O", "quadrupole_coupling_size_MHz": 4.99, "highest_NQR_line_MHz": 1.5}, "S": {"Vzz_1e21_V_per_m2": 15.4, "asymmetry": 0.0, "isotope": "33S", "quadrupole_coupling_size_MHz": 25.8, "highest_NQR_line_MHz": 12.9}}}, "ground_state": {"method": "r²SCAN+rVV10", "program": "dft", "energy_above_hull_meV_per_atom": 3, "magnetic_order": "none"}, "notes_on_the_results": {"notes": ["Where the asymmetry is near 1, Vzz's sign and axis say little."]}, "run_times": {"this_property": ["r²SCAN+rVV10 single point with electric field gradients (68 atoms, 81 k-points): 36 s on 16 vCPUs (AMD EPYC)."]}}